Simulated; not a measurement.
{"formula": "Ca2FeO4", "space_group": "Cmce", "property": "plasma frequency and Fermi velocity", "method": {"name": "r²SCAN+U (U = 2.5 eV on Fe)", "program": "The DFT code and BoltzTraP2 26.3.1", "known_error": "In our tests on 28 metals, its plasma frequencies missed the measured ones by 13% in the median and were mostly too high, most of all in the magnets Fe and FeSn, at 1.7 and 2.6 times the measured."}, "notes": ["These figures depend on the U, and this method can leave a real Mott insulator metallic.", "These are the figures of the magnetic order that is given, and can change much with that order.", "The remaining notes are on the crystal's structure and ground state.", "r²SCAN+U can choose the wrong magnetic order, or give one to a crystal that really has none."], "caution": "Some of these results are doubtful; see the notes after them.", "values": {"plasma_frequency_eV": null, "rms_fermi_velocity_1e5_m_per_s": null, "resistivity_times_mean_free_path_1e-16_ohm_m2": null}, "structure": {"cell": {"a": 5.306, "b": 11.613, "c": 5.419}, "sites": [["Ca", "8f", 0, 0.1435, 0.4843], ["Fe", "4a", 0, 0, 0], ["O", "8e", 0.25, 0.4845, 0.25], ["O", "8f", 0, 0.1639, 0.0462]], "relaxed_in": "r²SCAN+U (U = 2.5 eV on Fe)", "starting_structure": "a calculated one, made by putting other elements into a structure from the Materials Project or the Crystallography Open Database and relaxing it with the learned potential PET-OMat"}, "ground_state": {"method": "r²SCAN+U", "program": "dft", "energy_above_hull_meV_per_atom": 1, "magnetic_order": "antiferromagnetic", "kind_of_order_is_decided_in_this_method": false}, "notes_on_the_results": {"notes": ["The sums over the Fermi surface are at 300 K, without spin–orbit coupling. The plasma frequency is Drude's, unscreened. All electrons are taken to have one mean free path λ, which isn't calculated. Correlations that make electrons heavier are left out. The figures below failed a check, so they are only a guide, and aren't given as values.", "The plasma frequency is 2.48 eV along a, 2.46 along c and 0.09 along b, with a root mean square of 2.02. The root-mean-square velocity is 4.59 × 10⁵ m/s. On their own k-mesh, these sums have 0.088 states per eV and atom at the Fermi level.", "The resistivity times λ is 40.8 × 10⁻¹⁶ Ω m² along a, 41.8 along c and 14000 along b, with a harmonic mean of 61.9. A product of over 999 isn't given as a value, since it is only rough, and the k-mesh's noise can make it far too low.", "These figures aren't settled: between the two densest k-meshes that were used, the lowest, the middle and the highest plasma frequency differ by 0.04, 0.43 and 0.47 eV, and their root mean square by 18%.", "A plasma frequency under 0.2 eV may be mostly the k-mesh's noise.", "These figures fail our check of the slopes at some points, where the interpolated ones are about 15% too shallow.", "The remaining notes are on the crystal's structure and ground state.", "The magnetic order is undecided, since the lowest states are too close to rank with confidence.", "The crystal comes out as a metal with its U, which suits insulators: a U favours moments, and an order of charges or orbitals that would open a gap can be missed."]}, "run_times": {"this_property": ["r²SCAN+U single point with band energies, 60 runs (28 atoms, 144 k-points, spin-polarised): from 35 s (bands at 50 k-points) to 2.3 min (bands at 320 k-points) on 16 vCPUs (AMD EPYC), summing to 84 min.", "BoltzTraP2, band interpolation and Boltzmann transport, 5 runs (28 atoms, 8 bands): from 3 s (125 irreducible k-points) to 20 s (1,878 irreducible k-points) on 4 vCPUs (AMD EPYC), summing to 37 s.", "BoltzTraP2, band interpolation and Boltzmann transport, 2 runs (28 atoms, 8 bands): 2.7 min (5,202 irreducible k-points) and 17 min (14,490 irreducible k-points) on 32 vCPUs (AMD EPYC).", "Together these used 33 vCPU-hours."]}}